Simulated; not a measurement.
{"formula": "Ba2SrZn2", "space_group": "P4/mbm", "property": "relaxed structure and formation energy", "method": {"name": "r²SCAN", "program": "dft", "known_error": "On alloys and other crystals with few anions or none in our tests, it missed measured formation enthalpies by 0.05 eV per atom and volumes by 1.5% on average. Its competing phases and elements may have used any of our builds. Put on one zero, their energies agreed within 0.13 meV per atom in nine of ten, but about one magnetic run in fifty ended in another state."}, "notes": ["A learned potential took the relaxation's first steps, and DFT finished it. No distortion of lower symmetry was looked for, except any that an order of spins or orbitals brings, so the crystal may be unstable against one.", "The hull is built from a list of measured and predicted phases of these elements, in the same method. Most of those were relaxed by a learned potential and then loosely by DFT, which in a few left the potential's cell as it was.", "The states at the Fermi level are averaged over about 0.1 eV.", "The formation energy is relative to bcc Ba, fcc Sr (ferromagnetic in r²SCAN, unlike the real metal; the moments lower that metal by about 8 meV per Sr atom) and hcp Zn.", "Our list of phases has no other structure of this formula, so none was compared."], "caution": "Some of these results are doubtful; see the notes after them.", "structure": {"cell": {"a": 9.37, "c": 4.423}, "sites": [["Ba", "4g", 0.1518, 0.6518, 0], ["Sr", "2b", 0, 0, 0.5], ["Zn", "4h", 0.3626, 0.8626, 0.5]], "relaxed_in": "r²SCAN", "before_relaxation": {"source": "a calculated one from the Alexandria database", "space_group": "P4/mbm", "cell": {"a": 9.346, "c": 4.505}, "sites": [["Ba", "4g", 0.1525, 0.6525, 0], ["Sr", "2b", 0, 0, 0.5], ["Zn", "4h", 0.363, 0.863, 0.5]]}}, "values": {"formation_energy_eV_per_atom": -0.102, "energy_above_hull_meV_per_atom": 68, "cohesive_energy_eV_per_atom": 1.86, "band_gap_eV": 0.0, "states_at_fermi_level_per_eV_per_atom": 0.69, "unenhanced_sommerfeld_coefficient_mJ_per_K2_per_mol_of_atoms": 1.62, "density_g_per_cm3": 4.22, "volume_Å3_per_atom": 38.84, "magnetic_order": "antiferromagnetic", "kind_of_order_is_decided_in_this_method": true, "net_moment_μB_per_formula_unit": 0.0, "dimensions_of_bonding": 3, "is_polar": false, "nearest_neighbours_Å": {"Ba–Zn": 3.5, "Sr–Zn": 3.63}, "neighbours": {"Ba": "6 Zn (4 at 3.50 and 2 at 3.56 Å), 1 Ba at 4.02 Å and 4 Sr at 4.19 Å", "Sr": "4 Zn at 3.63 Å, 8 Ba at 4.19 Å and 2 Sr at 4.42 Å", "Zn": "6 Ba (4 at 3.50 and 2 at 3.56 Å), 2 Sr at 3.63 Å and 1 Zn at 3.64 Å"}, "lowest_mixture_of_other_formulas": [{"formula": "Ba2Zn", "space_group": "I4/mmm", "share_of_atoms": 0.6, "formation_energy_eV_per_atom": -0.149, "structure_is_from": "the Materials Project"}, {"formula": "SrZn", "space_group": "Pnma", "share_of_atoms": 0.4, "formation_energy_eV_per_atom": -0.201, "structure_is_from": "the Materials Project"}], "energy_above_that_mixture_meV_per_atom": 68}, "notes_on_the_results": {"notes": ["Only some starts reach its moments, and DFT often gives such a metal moments that the real one lacks, so this one's may not be real."]}, "run_times": {"relaxation_and_ground_state": ["The learned potential PET-MAD, first guess at the structure, which DFT may not use (10 atoms): 18 s on 4 vCPUs (Intel Xeon).", "r²SCAN single point, 9 runs (10 atoms): from 10 s (80 k-points, light settings) to 3.8 min (80 k-points, spin-polarised, light settings) on 4 vCPUs (Intel Xeon), summing to 12 min.", "r²SCAN single point, 7 runs (20 atoms, spin-polarised, light settings): from 12 s (40 k-points) to 43 s (45 k-points) on 16 vCPUs, summing to 2.9 min.", "r²SCAN relaxation, 7 runs: from 8 s (10 atoms, 224 k-points, 4 steps) to 5.6 min (10 atoms, 256 k-points, spin-polarised, 3 steps) on 16 vCPUs, summing to 8.4 min.", "r²SCAN single point with band energies (20 atoms, 128 k-points, bands at 54 k-points, spin-polarised): 3.5 min on 16 vCPUs (Intel Xeon).", "Together these used 4.7 vCPU-hours."]}}